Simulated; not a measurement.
{"formula": "MoPt5Zn4", "space_group": "P4/mmm", "property": "electric field gradients and quadrupole couplings", "method": {"name": "r²SCAN", "program": "dft", "known_error": "These runs use's own PAW data, which differ from the ground state's."}, "notes": ["The gradients are for atoms at rest. Vzz is the tensor's principal value of largest size. A coupling is the size of eQVzz/h, for the isotope's tabulated quadrupole moment Q (Stone, IAEA, INDC(NDS)-0833, 2021). A site's number counts its element's sites in the structure's order.", "Spin–orbit coupling is left out, which can move the gradients at and beside Pt. In our tests it moved some heavy elements' by next to nothing, and Bi's in Bi₂Se₃ by over half."], "caution": "Some of these results are doubtful; see the notes after them.", "values": {"sites": {"Mo": {"Vzz_1e21_V_per_m2": 1.39, "asymmetry": 0.0, "isotope": "95Mo", "quadrupole_coupling_size_MHz": 0.739, "highest_NQR_line_MHz": 0.222}, "Pt1": {"Vzz_1e21_V_per_m2": 22.1, "asymmetry": 0.0, "Vzz_axis": "along c"}, "Pt2": {"Vzz_1e21_V_per_m2": 0.79, "asymmetry": 0.0, "Vzz_axis": "along c"}, "Pt3": {"Vzz_1e21_V_per_m2": 20.4, "asymmetry": 0.0, "Vzz_axis": "along c"}, "Zn1": {"Vzz_1e21_V_per_m2": -2.08, "asymmetry": 0.0, "isotope": "67Zn", "quadrupole_coupling_size_MHz": 6.14, "highest_NQR_line_MHz": 1.84}, "Zn2": {"Vzz_1e21_V_per_m2": -2.83, "asymmetry": 0.0, "isotope": "67Zn", "quadrupole_coupling_size_MHz": 8.35, "highest_NQR_line_MHz": 2.5}}}, "structure": {"cell": {"a": 2.803, "c": 18.283}, "sites": [["Mo", "1a", 0, 0, 0], ["Pt", "1d", 0.5, 0.5, 0.5], ["Pt", "2h", 0.5, 0.5, 0.1054], ["Pt", "2h", 0.5, 0.5, 0.3046], ["Zn", "2g", 0, 0, 0.2071], ["Zn", "2g", 0, 0, 0.4023]], "relaxed_in": "r²SCAN", "starting_structure": "a calculated one from the Alexandria database"}, "ground_state": {"method": "r²SCAN", "program": "dft", "energy_above_hull_meV_per_atom": 14, "magnetic_order": "none"}, "notes_on_the_results": {"notes": ["At Pt2, a coarser mesh of k-points changes the gradient by 15%.", "By Löwdin's projections in the DFT code, Pt1's d orbitals hold 9.30 electrons, and dxy + dx²−y² − (dxz + dyz)/2 − dz² is −0.08, with z along the axis of Vzz; Pt2's d orbitals hold 9.02 electrons, and dxy + dx²−y² − (dxz + dyz)/2 − dz² is −0.07, with z along the axis of Vzz; Pt3's d orbitals hold 9.30 electrons, and dxy + dx²−y² − (dxz + dyz)/2 − dz² is −0.08, with z along the axis of Vzz. These counts move charge from anions to cations, so they compare only between sites with like neighbours, and to about 0.03 electron. A positive imbalance makes Vzz more positive, but uneven p orbitals, which aren't counted, often outweigh it.", "The gradient at Pt1, Pt2 and Pt3 is what is left of large parts that cancel.", "At Mo, Zn1 and Zn2, a coarser mesh of k-points may change the gradient by up to a quarter, or by 0.04 × 10²¹ V/m² where it is small.", "We haven't compared a gradient at Pt1, Pt2 and Pt3 with measurement, so the known error doesn't cover it."]}, "run_times": {"this_property": ["r²SCAN single point with electric field gradients (10 atoms, 2,646 k-points): 63 s on 4 vCPUs (Intel Xeon).", "r²SCAN single point with electric field gradients on a coarser k-mesh as a check (10 atoms, 1,296 k-points): 20 s on 4 vCPUs (Intel Xeon).", "r²SCAN single point (10 atoms, 648 k-points): 38 s on 4 vCPUs (AMD EPYC).", "Together these used 8.1 vCPU-minutes."]}}